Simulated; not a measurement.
{"formula": "LiAuS", "space_group": "Fddd", "property": "infrared spectrum", "method": {"name": "r²SCAN, from the harmonic vibrations at Γ and the Born charges", "program": "dft", "known_error": "In our tests of r²SCAN on 200 measured infrared and Raman lines of 41 crystals, half of the frequencies were within 1.6% and nine in ten within 7%, soft ones worst, but no intensity was compared with a measurement."}, "notes": ["By symmetry, the optical modes are 2Ag + 3B1g + 3B2g + 4B3g, seen in Raman spectra alone; 5B1u + 5B2u + 6B3u, seen in infrared spectra alone; and 5Au, seen in neither.", "Only a few kinds of bond are examined in naming a mode's motion, so it may also stretch others.", "The lines are at their harmonic, transverse frequencies. Stability away from Γ wasn't calculated. Intensities are areas, averaged over directions and for a mole of the formula as it's written. A relative one has the largest as 100, and is null where symmetry forbids the line. Brackets give the direction of the field that is absorbed. Only the main shares of the kinetic energy are given.", "The values leave out spin–orbit coupling.", "The remaining notes are on the crystal's structure and ground state.", "The gap in r²SCAN is typically 20 to 30% too narrow, by our tests.", "With spin–orbit coupling a gap in r²SCAN is usually too narrow, so it needn't be nearer the real one than the gap without."], "caution": "The crystal's structure or ground state is in some doubt; see the notes after the results.", "values": {"infrared_active_lines": 16, "strongest_line_cm-1": 273, "its_intensity_km_per_mol": 223, "total_intensity_km_per_mol": 877, "highest_polar_longitudinal_frequency_cm-1": 375, "lines": [{"frequency_cm-1": 23, "symmetry": "B3u (∥ a)", "relative_intensity": 0, "raman_active": false, "kinetic_energy": "Au 96%"}, {"frequency_cm-1": 45, "symmetry": "Au", "relative_intensity": null, "raman_active": false, "kinetic_energy": "Au 99%"}, {"frequency_cm-1": 51, "symmetry": "B1u (∥ c)", "relative_intensity": 0, "raman_active": false, "kinetic_energy": "Au 96%"}, {"frequency_cm-1": 52, "symmetry": "B3u (∥ a)", "relative_intensity": 0, "raman_active": false, "kinetic_energy": "Au 86%"}, {"frequency_cm-1": 54, "symmetry": "B2u (∥ b)", "relative_intensity": 0, "raman_active": false, "kinetic_energy": "Au 100%"}, {"frequency_cm-1": 58, "symmetry": "B1u (∥ c)", "relative_intensity": 0, "raman_active": false, "kinetic_energy": "Au 92%"}, {"frequency_cm-1": 61, "symmetry": "Au", "relative_intensity": null, "raman_active": false, "kinetic_energy": "Au 96%"}, {"frequency_cm-1": 89, "symmetry": "B2u (∥ b)", "relative_intensity": 0, "raman_active": false, "kinetic_energy": "Au 88%"}, {"frequency_cm-1": 93, "symmetry": "Au", "relative_intensity": null, "raman_active": false, "kinetic_energy": "Au 87%"}, {"frequency_cm-1": 121, "symmetry": "B3u (∥ a)", "relative_intensity": 1, "raman_active": false, "kinetic_energy": "S 63%, Li 22%, Au 15%"}, {"frequency_cm-1": 127, "symmetry": "B1u (∥ c)", "relative_intensity": 5, "raman_active": false, "kinetic_energy": "S 68%, Li 22%"}, {"frequency_cm-1": 146, "symmetry": "B3g", "relative_intensity": null, "raman_active": true, "kinetic_energy": "S 88%"}, {"frequency_cm-1": 173, "symmetry": "B1g", "relative_intensity": null, "raman_active": true, "kinetic_energy": "S 96%"}, {"frequency_cm-1": 204, "symmetry": "B2u (∥ b)", "relative_intensity": 41, "raman_active": false, "kinetic_energy": "Li 86%"}, {"frequency_cm-1": 206, "symmetry": "B3u (∥ a)", "relative_intensity": 4, "raman_active": false, "kinetic_energy": "Li 96%"}, {"frequency_cm-1": 212, "symmetry": "B2g", "relative_intensity": null, "raman_active": true, "kinetic_energy": "Li 90%"}, {"frequency_cm-1": 219, "symmetry": "B3g", "relative_intensity": null, "raman_active": true, "kinetic_energy": "Li 95%"}, {"frequency_cm-1": 246, "symmetry": "B1g", "relative_intensity": null, "raman_active": true, "kinetic_energy": "Li 93%"}, {"frequency_cm-1": 255, "symmetry": "Ag", "relative_intensity": null, "raman_active": true, "kinetic_energy": "Li 76%, S 24%"}, {"frequency_cm-1": 259, "symmetry": "B2u (∥ b)", "relative_intensity": 40, "raman_active": false, "kinetic_energy": "Li 98%"}, {"frequency_cm-1": 271, "symmetry": "B3u (∥ a)", "relative_intensity": 72, "raman_active": false, "kinetic_energy": "Li 74%, S 26%"}, {"frequency_cm-1": 273, "symmetry": "B1u (∥ c)", "relative_intensity": 100, "raman_active": false, "kinetic_energy": "Li 74%, S 25%"}, {"frequency_cm-1": 290, "symmetry": "Au", "relative_intensity": null, "raman_active": false, "kinetic_energy": "Li 90%"}, {"frequency_cm-1": 304, "symmetry": "B3g", "relative_intensity": null, "raman_active": true, "kinetic_energy": "Li 88%"}, {"frequency_cm-1": 315, "symmetry": "B2g", "relative_intensity": null, "raman_active": true, "kinetic_energy": "S 83%, Li 17%", "motion": "stretches Au–S"}, {"frequency_cm-1": 318, "symmetry": "B2u (∥ b)", "relative_intensity": 68, "raman_active": false, "kinetic_energy": "S 75%, Au 16%", "motion": "stretches Au–S"}, {"frequency_cm-1": 327, "symmetry": "Ag", "relative_intensity": null, "raman_active": true, "kinetic_energy": "S 76%, Li 24%", "motion": "stretches Au–S"}, {"frequency_cm-1": 328, "symmetry": "Au", "relative_intensity": null, "raman_active": false, "kinetic_energy": "S 79%", "motion": "stretches Au–S"}, {"frequency_cm-1": 335, "symmetry": "B2g", "relative_intensity": null, "raman_active": true, "kinetic_energy": "Li 93%"}, {"frequency_cm-1": 346, "symmetry": "B3g", "relative_intensity": null, "raman_active": true, "kinetic_energy": "S 95%", "motion": "stretches Au–S"}, {"frequency_cm-1": 350, "symmetry": "B1u (∥ c)", "relative_intensity": 29, "raman_active": false, "kinetic_energy": "S 82%, Au 17%", "motion": "stretches Au–S"}, {"frequency_cm-1": 352, "symmetry": "B1g", "relative_intensity": null, "raman_active": true, "kinetic_energy": "S 96%", "motion": "stretches Au–S"}, {"frequency_cm-1": 354, "symmetry": "B3u (∥ a)", "relative_intensity": 31, "raman_active": false, "kinetic_energy": "S 81%, Au 16%", "motion": "stretches Au–S"}]}, "structure": {"origin_choice": 2, "cell": {"a": 9.052, "b": 8.986, "c": 11.246}, "sites": [["Li", "16g", 0.125, 0.125, 0.4767], ["Au", "16c", 0, 0, 0], ["S", "16f", 0.125, 0.4123, 0.125]], "relaxed_in": "r²SCAN", "starting_structure": "a measured one from the Crystallography Open Database"}, "ground_state": {"method": "r²SCAN", "program": "dft", "energy_above_hull_meV_per_atom": 0, "magnetic_order": "none"}, "notes_on_the_results": {"notes": ["The Born charges, as means over directions and each element's atoms, are 1.23 for Li, 0.33 for Au and −1.55 for S. A line's dipole needn't follow from the mean Born charges, since their principal values run from −0.34 to 1.13 for Au and from −1.77 to −1.21 for S.", "The remaining notes are on the crystal's structure and ground state.", "Learned potentials relaxed some other structures of this formula and put them higher, and DFT didn't calculate them, so one may still be lower."]}, "run_times": {"this_property": ["r²SCAN DFPT Γ-point phonons, permittivity and Born charges with their ground state (12 atoms, 75 k-points, 6×6×6 k-mesh for the density and further k-points of its own for the field's response): 91 s on 16 vCPUs (AMD EPYC)."]}}